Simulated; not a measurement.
{"formula": "MnFe3S4", "space_group": "P-43m", "property": "relaxed structure and formation energy", "method": {"name": "r²SCAN", "program": "dft", "known_error": "On compounds other than oxides and halides in our tests, it missed measured formation enthalpies by 0.06 eV per atom and volumes by 1.6% on average. Its competing phases and elements may have used any of our builds. Put on one zero, their energies agreed within 0.13 meV per atom in nine of ten, but about one magnetic run in fifty ended in another state."}, "notes": ["A learned potential took the relaxation's first steps, and DFT finished it. No distortion of lower symmetry was looked for, except any that an order of spins or orbitals brings, so the crystal may be unstable against one.", "The hull is built from a list of measured and predicted phases of these elements, in the same method. Most of those were relaxed by a learned potential and then loosely by DFT, which in a few left the potential's cell as it was.", "In our tests the cohesive energies of 22 transition metals missed by 0.4 eV per atom on average, and a compound carries its elements' errors in proportion.", "Our list of phases has no other structure of this formula, so none was compared.", "Its gap is called direct or indirect in the zone of the magnetic cell, which is twice as large as the crystal's primitive cell and folds its bands.", "r²SCAN's large moments can open a gap in a chalcogenide or pnictide of Fe, Co or Ni that is really a metal, as FeSe is, though a real gap may also be over twice as wide.", "r²SCAN can choose the wrong magnetic order, or give one to a crystal that really has none."], "structure": {"cell": {"a": 5.416}, "sites": [["Mn", "1a", 0, 0, 0], ["Fe", "3d", 0.5, 0, 0], ["S", "4e", 0.2438, 0.2438, 0.2438]], "relaxed_in": "r²SCAN", "before_relaxation": {"source": "a calculated one from the Alexandria database", "space_group": "P-43m", "cell": {"a": 5.118}, "sites": [["Mn", "1a", 0, 0, 0], ["Fe", "3d", 0.5, 0, 0], ["S", "4e", 0.2412, 0.2412, 0.2412]]}}, "values": {"formation_energy_eV_per_atom": -0.594, "energy_above_hull_meV_per_atom": 98, "cohesive_energy_eV_per_atom": 4.22, "band_gap_eV": 0.47, "gap_is_direct": true, "least_direct_gap_eV": 0.47, "density_g_per_cm3": 3.66, "volume_Å3_per_atom": 19.86, "magnetic_order": "antiferromagnetic", "kind_of_order_is_decided_in_this_method": true, "net_moment_μB_per_formula_unit": 0.0, "dimensions_of_bonding": 3, "is_polar": false, "nearest_neighbours_Å": {"Mn–S": 2.29, "Fe–S": 2.33}, "neighbours": {"Mn": "4 S at 2.29 Å and 6 Fe at 2.71 Å [MnS₄ tetrahedron]", "Fe": "4 S at 2.33 Å and 2 Mn at 2.71 Å [FeS₄ tetrahedron]", "S": "1 Mn at 2.29 Å and 3 Fe at 2.33 Å"}, "shortest_distances_of_other_pairs_Å": {"Fe–Fe": 3.83}, "lowest_mixture_of_other_formulas": [{"formula": "FeS", "space_group": "P4/nmm", "share_of_atoms": 0.75, "formation_energy_eV_per_atom": -0.55, "structure_is_from": "the Materials Project"}, {"formula": "MnS", "space_group": "F-43m", "share_of_atoms": 0.25, "formation_energy_eV_per_atom": -1.12, "structure_is_from": "the Materials Project"}], "energy_above_that_mixture_meV_per_atom": 98}, "notes_on_the_results": {"notes": ["Through its 4 S, Mn shares edges with 6 Fe. Through its 4 S, Fe shares edges with 2 Mn, and corners with 8 Fe (Fe–S–Fe 111°).", "The formation energy is relative to antiferromagnetic δ-Mn (lower in r²SCAN than its usual form), ferromagnetic bcc Fe and orthorhombic S₈.", "The MnS in the mixture lies 45 meV per atom below its usual form, which is in space group Fm-3m (COD 9008675).", "In its magnetic order, a distortion strains the crystal by up to 2.0% and shifts atoms by up to 0.03 Å, which is averaged out in the structure that is given. Before that averaging, 2/3 of Fe has 4 S (2 at 2.31 and 2 at 2.33 Å) and 1/3 has 4 S (2 at 2.33 and 2 at 2.35 Å)."]}, "run_times": {"relaxation_and_ground_state": ["The learned potential PET-OMat, first guess at the structure, which DFT may not use (8 atoms): 7 s on 4 vCPUs (Intel Xeon).", "r²SCAN single point (8 atoms, 5×5×5 k-mesh, spin-polarised): 42 s on 4 vCPUs (Intel Xeon).", "r²SCAN relaxation, 2 runs (8 atoms, spin-polarised): 22 s (108 k-points, 2 steps) and 45 s (250 k-points, 6 steps) on 4 vCPUs (Intel Xeon).", "r²SCAN relaxation, 2 runs (16 atoms, spin-polarised): 19 s (64 k-points, 6 steps) and 27 s (54 k-points, 7 steps) on 16 vCPUs (Intel Xeon).", "r²SCAN single point, 10 runs (spin-polarised): from 11 s to 40 s (both of those: 16 atoms, 64 k-points, light settings) on 4 vCPUs, summing to 3.9 min.", "r²SCAN single point, 2 runs (16 atoms, spin-polarised): 13 s (54 k-points, light settings) and 16 s (144 k-points) on 16 vCPUs (Intel Xeon).", "r²SCAN single point with band energies, 3 runs (16 atoms, 144 k-points, spin-polarised): from 24 s (bands at 15 k-points) to 32 s (bands at 100 k-points) on 16 vCPUs, summing to 82 s.", "Together these used 65 vCPU-minutes."]}}